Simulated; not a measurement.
{"formula": "FeSc2VO6", "space_group": "P1", "property": "Bader charges", "method": {"name": "r²SCAN+U (U = 2.5 eV on Fe and 1 eV on V), with Bader's analysis of the density", "program": "our DFT code", "known_error": "In our tests on over 100 crystals, our DFT code's and VASP's mean charges of an element differed by 0.01 e in the median, and by about 0.3 e at most, in perchlorates, where our DFT code's match a calculation with all the electrons."}, "notes": ["Sites are numbered by element in the order of the structure's list, and are given only where an element's atoms differ by 0.05 e or more.", "A Bader charge is not an oxidation state: in a salt it's usually smaller, and in an alloy it also counts how the atoms share the space.", "Our own script averages the atoms' charges, and gives any maximum of the density on a bond between two like atoms of a non-metal or metalloid to those atoms.", "The remaining notes are on the crystal's structure and ground state.", "In our tests on oxides, the gap in r²SCAN with a U missed measured ones by 0.5 eV on average, and was about as often too wide as too narrow.", "r²SCAN+U can choose the wrong magnetic order, or give one to a crystal that really has none."], "structure": {"cell": {"a": 5.151, "b": 5.219, "c": 5.519, "alpha": 117.47, "beta": 90.75, "gamma": 118.95}, "sites": [["Fe", "1a", 0, 0, 0], ["Sc", "1a", 0.2142, 0.4402, 0.6384], ["Sc", "1a", 0.7118, 0.4327, 0.1421], ["V", "1a", 0.5079, 0.0196, 0.5244], ["O", "1a", 0.1335, 0.5621, 0.3364], ["O", "1a", 0.3147, 0.2073, 0.8055], ["O", "1a", 0.3926, 0.1908, 0.3199], ["O", "1a", 0.6101, 0.9263, 0.8227], ["O", "1a", 0.7644, 0.9229, 0.3389], ["O", "1a", 0.8876, 0.4989, 0.8116]], "relaxed_in": "r²SCAN+U (U = 2.5 eV on Fe and 1 eV on V)", "starting_structure": "a calculated one from the Alexandria database"}, "values": {"mean_charges_e": {"Fe": 1.48, "Sc": 2.1, "V": 2.19, "O": -1.31}, "charges_of_unlike_sites_e": {"O1": -1.31, "O2": -1.32, "O3": -1.33, "O4": -1.33, "O5": -1.25, "O6": -1.33}, "mean_basin_volumes_Å3": {"Fe": 9.6, "Sc": 8.5, "V": 7.0, "O": 12.7}}, "ground_state": {"method": "r²SCAN+U", "program": "our DFT code", "energy_above_hull_meV_per_atom": 49, "magnetic_order": "antiferromagnetic"}, "run_times": {"this_property": ["Our DFT code, r²SCAN+U single point with Bader charges (20 atoms, 192 k-points, spin-polarised): 1.9 min on 16 vCPUs (AMD EPYC)."]}}